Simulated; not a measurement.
{"formula": "KBe2ScF8", "space_group": "C2/m", "property": "orbital make-up of the electronic states", "method": {"name": "r²SCAN, with Löwdin's projections of the states", "program": "our DFT code", "known_error": "In our tests on 61 crystals, our DFT code and VASP agreed within 0.05 eV on a centre and 1 point on a share nine times in ten, but another choice of orbitals often changes a share by 10 to 60% of itself, and typically moves a centre by 0.1 eV, or by 0.3 for an early metal's d and 0.7 for a metal's p."}, "notes": ["Our DFT code projects the states on free atoms' orbitals, made orthogonal by Löwdin's method, and our own script averages over energy, so counts and shares are approximate.", "A shell's centre is the mean energy of the middle 80% of its filled states, over all its element's atoms, and its marks are the means around their 10% and 90% points. Its count includes its share of the bonds, so a formally empty shell has one too.", "What a shell has below the lowest energy that is counted, as in the 2s bands of N, O and F, is left out, so its count can be short.", "Energies are from the valence-band top, and states are counted down to −12 eV, or −17 for K 3p. A shell may have gaps between its marks, so its centre is a mean and needn't be a level. Weight in a distant band can pull a mark far out, and the centre too.", "The shares of the highest filled and the lowest empty state are means over any states that are degenerate with them. Those within 0.3 eV can differ, since a flatter band nearby can outweigh that state.", "The rest of the states lies in shells that aren't named, such as most elements' outer s, or in no orbital, as between the atoms. Most metals' empty p shells aren't projected on, so their neighbours' counts and shares take in part of that weight.", "The d shell of Sc is wide enough to take in part of the neighbours' states, so its weight in the filled states can be too high.", "The remaining notes are on the crystal's structure and ground state.", "The gap of a halide in r²SCAN is typically 25 to 35% too narrow, by our tests."], "values": {"filled_shells": {"K 3p": {"electrons_per_atom": 6.0, "centre_eV": -9.15, "lower_mark_eV": -9.2, "upper_mark_eV": -9.1}, "Sc 3d": {"electrons_per_atom": 1.0, "centre_eV": -3.23, "lower_mark_eV": -4.5, "upper_mark_eV": -1.7}, "F 2p": {"electrons_per_atom": 5.6, "centre_eV": -2.04, "lower_mark_eV": -4.0, "upper_mark_eV": -0.2}}, "shares_within_0.3_eV_of_the_valence_band_top_percent": {"F 2p": 97, "the rest": 2}, "shares_within_0.3_eV_of_the_conduction_band_bottom_percent": {"Sc 3d": 90, "F 2p": 8, "the rest": 2}, "shares_of_the_highest_filled_state_percent": {"F 2p": 98, "the rest": 2}, "shares_of_the_lowest_empty_state_percent": {"Sc 3d": 91, "F 2p": 7, "the rest": 2}}, "structure": {"cell": {"a": 8.262, "b": 5.328, "c": 7.844, "beta": 93.56}, "sites": [["K", "2a", 0, 0, 0], ["Be", "4i", 0.3693, 0, 0.7169], ["Sc", "2c", 0, 0, 0.5], ["F", "4i", 0.2377, 0, 0.5629], ["F", "4i", 0.3058, 0, 0.8884], ["F", "8j", 0.0239, 0.2604, 0.3154]], "relaxed_in": "r²SCAN", "starting_structure": "a calculated one from the Alexandria database"}, "ground_state": {"method": "r²SCAN", "program": "our DFT code", "energy_above_hull_meV_per_atom": 27, "magnetic_order": "none"}, "notes_on_the_results": {"notes": ["The highest energy at which K 3p holds most of the states is −9.04 eV, and the next band begins 4.20 eV above that."]}, "run_times": {"this_property": ["Our DFT code, r²SCAN single point with density of states (12 atoms, 144 k-points, 1,183-point k-mesh for the density of states): 27 s on 16 vCPUs (Intel Xeon)."]}}